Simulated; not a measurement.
{"formula": "Ca3Au4P2", "space_group": "C2/m", "property": "orbital make-up of the electronic states", "method": {"name": "r²SCAN, with Löwdin's projections of the states", "program": "our DFT code", "known_error": "In our tests on 61 crystals, our DFT code and VASP agreed within 0.05 eV on a centre and 1 point on a share nine times in ten, but another choice of orbitals often changes a share by 10 to 60% of itself, and typically moves a centre by 0.1 eV, or by 0.3 for an early metal's d and 0.7 for a metal's p."}, "notes": ["Our DFT code projects the states on free atoms' orbitals, made orthogonal by Löwdin's method, and our own script averages over energy, so counts and shares are approximate.", "A shell's centre is the mean energy of the middle 80% of its filled states, over all its element's atoms, and its marks are the means around their 10% and 90% points. Its count includes its share of the bonds, so a formally empty shell has one too.", "Energies are from the Fermi level, and states are counted down to −12 eV, or −17 for P 3p. A shell may have gaps between its marks, so its centre is a mean and needn't be a level. Weight in a distant band can pull a mark far out, and the centre too.", "Densities of states are of both spins, and are converged to about 5%, except beside narrow peaks and in dips. Those at the Fermi level are averaged over about 0.1 eV, so beside a steep edge they take in its tail.", "The rest of the states lies in shells that aren't named, such as most elements' outer s, or in no orbital, as between the atoms. Most metals' empty p shells aren't projected on, so their neighbours' counts and shares take in part of that weight.", "The empty d shell of Ca is projected on for the shares, and not for the counts.", "The d shell of Ca is wide enough to take in part of the neighbours' states, so its weight at the Fermi level can be too high.", "These states are calculated without spin–orbit coupling, which would split Au 5d."], "values": {"filled_shells": {"Au 5d": {"electrons_per_atom": 9.7, "centre_eV": -4.84, "lower_mark_eV": -6.1, "upper_mark_eV": -3.3}, "P 3p": {"electrons_per_atom": 4.4, "centre_eV": -3.23, "lower_mark_eV": -6.5, "upper_mark_eV": -0.8}}, "states_at_the_fermi_level_per_eV_per_atom": 0.17, "mean_states_per_eV_per_atom_in_ranges_from_the_fermi_level": {"−1.5 to 0 eV": 0.4, "−0.3 to 0 eV": 0.2, "0 to 0.3 eV": 0.16, "0 to 1.5 eV": 0.27}, "shares_at_the_fermi_level_percent": {"P 3p": 26, "Ca 3d": 25, "Au 5d": 14, "the rest": 35}, "states_at_the_fermi_level_per_eV_per_atom_of_its_element": {"Ca 3d": 0.13, "Au 5d": 0.053, "P 3p": 0.2}}, "structure": {"cell": {"a": 10.862, "b": 4.331, "c": 8.636, "beta": 108.68}, "sites": [["Ca", "2a", 0, 0, 0], ["Ca", "4i", 0.3336, 0, 0.3448], ["Au", "4i", 0.0517, 0, 0.373], ["Au", "4i", 0.2811, 0, 0.9253], ["P", "4i", 0.3945, 0, 0.7197]], "relaxed_in": "r²SCAN", "starting_structure": "a calculated one from the Alexandria database"}, "ground_state": {"method": "r²SCAN", "program": "our DFT code", "energy_above_hull_meV_per_atom": 15, "magnetic_order": "none"}, "notes_on_the_results": {"notes": ["Within 1.5 eV of the Fermi level the density of states, per eV and atom and averaged over about 0.1 eV, is highest (0.67) at the lower end of that range. Within 1.5 eV of the Fermi level it is lowest (0.15) at +0.25 eV."]}, "run_times": {"this_property": ["Our DFT code, r²SCAN single point with density of states, 2 runs (9 atoms, 405 k-points, 2,312-point k-mesh for the density of states): 31 to 48 s each on 16 vCPUs (AMD EPYC).", "Of these, the runs added for the analysis of the shells (methods run: r²SCAN) used 8.3 vCPU-minutes.", "Of these, the runs added for the analysis of the Fermi level (methods run: r²SCAN) used 13 vCPU-minutes.", "A calculation may also rest on runs that weren't added for it."]}}